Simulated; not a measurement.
{"formula": "BaAgAs", "space_group": "P6_3/mmc", "property": "Seebeck coefficient against doping and temperature", "of": {"carriers": "electrons"}, "method": {"name": "Boltzmann equation at a constant relaxation time, on r²SCAN's bands with spin–orbit coupling and without rVV10", "program": "The DFT code and BoltzTraP2 26.3.1", "known_error": "In our tests on 18 doped crystals with gaps under 1 eV in r²SCAN, it missed 76 measured coefficients by 24 μV/K in the median, and nine in ten by under 100. Our checks add no k-points between the lines that a note describes, so a value can occasionally be off by several times what they show, above all where many bands cross near an edge, as in a supercell."}, "notes": ["The undoped values hang on the gap, and the coefficient above all on the assumption that electrons and holes have the same relaxation time. At 300 K they hold only for a perfect crystal, since a real one's defects can outnumber so few carriers.", "Each mass is that of one parabolic band with as many electrons and the same conductivity or Seebeck coefficient. Those are of the electrons alone, and count the undoped crystal's own among them.", "The values without an axis are for grains of all orientations side by side.", "While one sign of carrier conducts, the coefficient depends on how the relaxation time changes with energy, and not on its length. The second set of values has scattering in proportion to the density of states, which in doped crystals missed measurements by more, nearly always falling short, and sometimes had the wrong sign.", "Doping only moves the Fermi level in the static crystal's bands, which is crude at 10²¹ per cm³. Phonon drag and polarons are left out, and whether the crystal can be so doped or so heated isn't calculated."], "caution": "Some of these results are doubtful; see the notes after them.", "structure": {"cell": {"a": 4.607, "c": 8.91}, "sites": [["Ba", "2a", 0, 0, 0], ["Ag", "2c", "1/3", "2/3", 0.25], ["As", "2d", "1/3", "2/3", 0.75]], "relaxed_in": "r²SCAN+rVV10", "starting_structure": "a measured one from the Crystallography Open Database"}, "values": {"net_doping_per_cm3": [1e+18, 1e+19, 1e+20, 1e+21], "seebeck_coefficient_microvolt_per_K": {"300 K": [-336, -227, -143, -60], "600 K": [-365, -405, -244, -113], "900 K": [37, -271, -312, -155]}, "seebeck_coefficient_with_scattering_by_density_of_states_microvolt_per_K": {"300 K": [-175, -19, 76, -8], "600 K": [-224, -169, -2, 2], "900 K": [90, -78, -81, 4]}, "seebeck_coefficient_by_axis_microvolt_per_K": {"a": {"300 K": [-332, -224, -143, -62], "600 K": [-362, -406, -247, -117], "900 K": [39, -271, -315, -159]}, "c": {"300 K": [-377, -257, -144, -33], "600 K": [-398, -399, -225, -65], "900 K": [5, -275, -280, -116]}}, "conductivity_over_relaxation_time_1e18_per_ohm_m_s": {"300 K": [0.18, 1.2, 7.5, 49], "600 K": [0.1, 0.71, 6.1, 45], "900 K": [0.68, 0.79, 5.0, 40]}, "conductivity_over_relaxation_time_by_axis_1e18_per_ohm_m_s": {"a": {"300 K": [0.24, 1.6, 10, 66], "600 K": [0.14, 0.96, 8.3, 61], "900 K": [0.93, 1.1, 6.8, 55]}, "c": {"300 K": [0.045, 0.35, 2.5, 14], "600 K": [0.03, 0.22, 1.9, 11], "900 K": [0.17, 0.21, 1.3, 8.9]}}, "undoped_seebeck_coefficient_microvolt_per_K": {"300 K": -90, "600 K": 70, "900 K": 77}, "undoped_seebeck_coefficient_with_scattering_by_density_of_states_microvolt_per_K": {"300 K": -367, "600 K": 28, "900 K": 109}, "undoped_seebeck_coefficient_by_axis_microvolt_per_K": {"a": {"300 K": -83, "600 K": 76, "900 K": 80}, "c": {"300 K": -177, "600 K": 10, "900 K": 46}}, "undoped_conductivity_over_relaxation_time_1e18_per_ohm_m_s": {"300 K": 0.00053, "600 K": 0.084, "900 K": 0.7}, "undoped_conductivity_over_relaxation_time_by_axis_1e18_per_ohm_m_s": {"a": {"300 K": 0.00073, "600 K": 0.11, "900 K": 0.96}, "c": {"300 K": 0.00012, "600 K": 0.022, "900 K": 0.17}}, "undoped_carriers_of_each_sign_per_cm3": {"300 K": 1500000000000000.0, "600 K": 4.3e+17, "900 K": 4.3e+18}, "fermi_level_above_the_conduction_band_bottom_eV": {"300 K": [-0.01, 0.06, 0.14, 0.28], "600 K": [-0.16, -0.04, 0.08, 0.26], "900 K": [-0.23, -0.17, 0.01, 0.23]}, "conductivity_mass_in_electron_masses": {"300 K": [0.16, 0.24, 0.38, 0.58], "600 K": [0.39, 0.4, 0.46, 0.63], "900 K": [0.54, 0.54, 0.57, 0.71]}, "seebeck_mass_in_electron_masses": {"300 K": [0.29, 0.56, 1.2, 2.0], "600 K": [1.1, 1.2, 1.5, 2.1], "900 K": [1.7, 1.7, 1.8, 2.1]}, "highest_power_factor_over_relaxation_time_1e10_W_per_m_K2_s": {"300 K": 19, "600 K": 57, "900 K": 97}, "doping_at_that_power_factor_per_cm3": {"300 K": 4e+20, "600 K": 8e+20, "900 K": 1e+21}, "seebeck_coefficient_at_that_power_factor_microvolt_per_K": {"300 K": -88, "600 K": -122, "900 K": -155}, "with_a_coefficient_of_at_least_100_microvolt_per_K": {"highest_power_factor_over_relaxation_time_1e10_W_per_m_K2_s": {"300 K": 18}, "doping_at_that_power_factor_per_cm3": {"300 K": 3e+20}, "seebeck_coefficient_at_that_power_factor_microvolt_per_K": {"300 K": -100}}, "gap_of_these_bands_eV": 0.36}, "ground_state": {"method": "r²SCAN+rVV10", "program": "dft", "energy_above_hull_meV_per_atom": 0, "magnetic_order": "none"}, "notes_on_the_results": {"notes": ["The undoped crystal's own electrons and holes change the coefficient by 10 μV/K or more up to 10¹⁸ per cm³ at 600 K and up to 10¹⁹ at 900 K, and the second set's often at heavier doping and lower temperature too. Those values, of which some even have their sign reversed, hang on the gap, and on giving electrons and holes the same relaxation time. r²SCAN usually makes a gap too narrow. HSE06 gives these bands a gap of 0.65 eV.", "The bands have a gap of 0.36 eV, against a gap of 0.41 eV without spin–orbit coupling.", "Within 0.3 eV of their bottom, the conduction bands have minima at Γ (one valley), at M (3 valleys, 0.09 eV higher) and at M (3 valleys, 0.16 eV higher). Valleys with a barrier of under 15 meV between them count as one. Where two bands cross, the interpolation can make the crossing look like a valley.", "The sums count the calculated bands' states within 1.2 eV of the band edges, with BoltzTraP2's limit on the Fermi function's argument (fd._FD_XMAX) set to 60. For the second set, our script finds the mean squared velocity at each energy in bins of 0.005 meV, on up to eight randomly shifted k-meshes.", "BoltzTraP2 interpolated the bands from 210 k-points that symmetry leaves distinct, and misses further points near the edges by about 2 meV. The crystal's lattice planes lie up to 8.9 Å apart, so each k-point near a band edge was put on a line of 20 across the zone, at right angles to those planes. As a check, the sums were repeated with lines of half as many, and with a Fourier series that is smoother from one line to the next, each time with other random shifts. That changes the given tables of Seebeck coefficients and conductivities by 5% or less, with a coefficient's size taken as at least 86 μV/K and at most 500.", "The highest power factor is sought among the dopings of 10¹⁷ to 10²¹ per cm³ that give the coefficient the carriers' own sign, and leave the Fermi level within 0.5 eV of the gap. At 900 K it is still rising at one of those limits. At 300 K its coefficient is under 100 μV/K in size, so the carriers' own conduction of heat would leave a poor thermoelectric.", "The remaining notes are on the crystal's structure and ground state.", "In r²SCAN+rVV10, a gap as narrow as this crystal's is often half the real one, or less."]}, "run_times": {"this_property": ["r²SCAN single point, 2 runs (6 atoms): 6 s (75 k-points) and 8 s (320 k-points) on 4 vCPUs (AMD EPYC).", "r²SCAN single point with band energies, 2 runs (6 atoms, 196 k-points): 8 s (bands at 3 k-points) and 19 s (bands at 76 k-points) on 4 vCPUs (AMD EPYC).", "r²SCAN+SOC single point with band energies, 2 runs (6 atoms, 196 k-points): 12 s (bands at 30 k-points) and 14 s (bands at 58 k-points) on 16 vCPUs (AMD EPYC).", "r²SCAN+SOC single point with band energies, 3 runs (6 atoms, 196 k-points): from 18 s (bands at 9 k-points) to 77 s (bands at 139 k-points) on 4 vCPUs, summing to 1.9 min.", "BoltzTraP2, band interpolation and Boltzmann transport, 3 runs (6 atoms, 7 bands): from 22 s to 30 s (both of those: 210 irreducible k-points) on 4 vCPUs (AMD EPYC), summing to 79 s.", "BoltzTraP2, band interpolation and search for valleys (6 atoms, 7 bands, 77 irreducible k-points): 9 s on 4 vCPUs (Intel Xeon).", "Together these used 23 vCPU-minutes."]}}